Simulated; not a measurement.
{"formula": "Mn2PtSe6", "space_group": "C2/m", "property": "magnetic ground state among collinear orders", "method": {"name": "r²SCAN+rVV10", "program": "dft", "known_error": "On insulators without a U in our tests, it told rightly whether a magnet has a net moment or is an antiferromagnet in 124 of 135, missed measured ordered moments by 0.4 μB on average, and gave an order to 9 of 22 that really have none. Its competing phases and elements may have used one too. Put on one zero, their energies agreed within 0.13 meV per atom in nine of ten, but about one magnetic run in fifty ended in another state."}, "notes": ["The moments are spins alone, and a site's is that within a sphere whose radius is about 0.4 of its atom's shortest bond.", "A label such as Se1 counts that element's sites, in the structure's order.", "The values with spin–orbit coupling rest on a further run, with no atom moved and the spins started along c. All the others leave it out.", "The ground state's band edges weren't searched for again with spin–orbit coupling, so its gap with that may be too wide. The ground state's two gaps alone don't show whether spin–orbit coupling has inverted the bands."], "caution": "Some of these results are doubtful; see the notes after them.", "structure": {"cell": {"a": 15.77, "b": 3.601, "c": 7.211, "beta": 104.14}, "sites": [["Mn", "4i", 0.3316, 0, 0.6649], ["Pt", "2a", 0, 0, 0], ["Se", "4i", 0.1641, 0, 0.0948], ["Se", "4i", 0.1696, 0, 0.5735], ["Se", "4i", 0.4939, 0, 0.7567]], "relaxed_in": "r²SCAN+rVV10", "starting_structure": "a calculated one from the Alexandria database"}, "values": {"magnetic_order": "antiferromagnetic", "kind_of_order_is_decided_in_this_method": true, "net_moment_μB_per_formula_unit": 0.0, "site_moments_μB": {"Mn": [3.24, -3.24], "Se1": [0.12, -0.12], "Se2": [0.15, -0.15], "Se3": [0.08, -0.08]}, "with_spin_orbit": {"sizes_of_spin_moments_μB": {"Mn": 3.24}}, "without_it_on_the_same_k_points": {"sizes_of_spin_moments_μB": {"Mn": 3.24}}, "list_of_orders": [{"order": "spins opposed in none of the Mn–Mn pairs at 3.54 Å, none at 6.21 Å and all at 6.27 Å", "energy_meV_per_magnetic_atom": -8.8}, {"order": "the ground state's order (spins opposed in none of the Mn–Mn pairs at 3.54 Å, half at 6.21 Å and half at 6.27 Å)", "energy_meV_per_magnetic_atom": -8.6}, {"order": "parallel spins", "energy_meV_per_magnetic_atom": 0}, {"order": "spins opposed in all of the Mn–Mn pairs at 3.54 Å, half at 6.21 Å and half at 6.27 Å", "energy_meV_per_magnetic_atom": 11.2}]}, "ground_state": {"method": "r²SCAN+rVV10", "program": "dft", "energy_above_hull_meV_per_atom": 21}, "notes_on_the_results": {"notes": ["By their coarse meshes of k-points, the list's energies can be several meV off.", "Spins are parallel out to 6.20 Å, and opposed in all of the Mn–Mn pairs at 6.25 Å and in all at 6.27 Å. The spins form (001) layers 2.3 to 4.7 Å apart, two up and two down.", "This is the lowest state found from 17 collinear starts. The list's distances and energies, per Mn, are from rougher runs with fewer k-points, on the structure relaxed from parallel spins. With the two compared states relaxed and with the full k-points, this state lies 10.6 meV per Mn below parallel spins. The order that is lowest in the list has no final run to set against this one, so the pattern of the opposed spins is in doubt. The list leaves out further states, from +0.8 up.", "Calculated moments can open a gap as narrow as this crystal's in one that is really a metal, as r²SCAN's do in TaSe₂, though a real gap may also be wider."]}}